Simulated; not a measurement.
{"formula": "KNaTl2O2", "space_group": "Cm", "property": "Bader charges", "method": {"name": "r²SCAN, with Bader's analysis of the density", "program": "our DFT code", "known_error": "In our tests on over 100 crystals, our DFT code's and VASP's mean charges of an element differed by 0.01 e in the median, and by about 0.3 e at most, in perchlorates, where our DFT code's match a calculation with all the electrons."}, "notes": ["A Bader charge is not an oxidation state: in a salt it's usually smaller, and in an alloy it also counts how the atoms share the space.", "Our own script averages the atoms' charges, and gives any maximum of the density on a bond between two like atoms of a non-metal or metalloid to those atoms.", "The values leave out spin–orbit coupling.", "The remaining notes are on the crystal's structure and ground state.", "The gap in r²SCAN is typically 20 to 30% too narrow, by our tests."], "values": {"mean_charges_e": {"K": 0.79, "Na": 0.87, "Tl": 0.46, "O": -1.28}, "mean_basin_volumes_Å3": {"K": 19.8, "Na": 10.5, "Tl": 34.9, "O": 16.0}}, "structure": {"cell": {"a": 12.785, "b": 3.559, "c": 6.045, "beta": 105.98}, "sites": [["K", "2a", 0, 0, 0], ["Na", "2a", 0.2846, 0, 0.716], ["Tl", "2a", 0.4852, 0, 0.4943], ["Tl", "2a", 0.7558, 0, 0.1867], ["O", "2a", 0.3717, 0, 0.1157], ["O", "2a", 0.8657, 0, 0.5704]], "relaxed_in": "r²SCAN", "starting_structure": "a calculated one from the Open Quantum Materials Database"}, "ground_state": {"method": "r²SCAN", "program": "our DFT code", "energy_above_hull_meV_per_atom": 17, "magnetic_order": "none"}, "run_times": {"this_property": ["Our DFT code, r²SCAN single point with Bader charges (6 atoms, 288 k-points): 26 s on 4 vCPUs (Intel Xeon)."]}}